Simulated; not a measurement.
{"formula": "C8H2Cl5N", "space_group": "P2_1/m", "property": "orbital make-up of the electronic states", "method": {"name": "r²SCAN+rVV10, with Löwdin's projections of the states", "program": "our DFT code", "known_error": "In our tests on 61 crystals, our DFT code and VASP agreed within 0.05 eV on a centre and 1 point on a share nine times in ten, but another choice of orbitals often changes a share by 10 to 60% of itself, and typically moves a centre by 0.1 eV, or by 0.3 for an early metal's d and 0.7 for a metal's p."}, "notes": ["Our DFT code projects the states on free atoms' orbitals, made orthogonal by Löwdin's method, and our own script averages over energy, so counts and shares are approximate.", "A shell's centre is the mean energy of the middle 80% of its filled states, over all its element's atoms, and its marks are the means around their 10% and 90% points. Its count includes its share of the bonds, so a formally empty shell has one too.", "Energies are from the valence-band top, and states are counted down to −12 eV. A shell may have gaps between its marks, so its centre is a mean and needn't be a level. Weight in a distant band can pull a mark far out, and the centre too.", "The shares of the highest filled and the lowest empty state are means over any states that are degenerate with them. Those within 0.3 eV can differ, since a flatter band nearby can outweigh that state.", "The rest of the states lies in shells that aren't named, such as most elements' outer s, or in no orbital, as between the atoms.", "The remaining notes are on the crystal's structure and ground state.", "In a crystal of molecules, the gap in r²SCAN+rVV10 was typically 35 to 45% narrower than by G₀W₀ in our tests."], "caution": "Some of these results are doubtful; see the notes after them.", "values": {"filled_shells": {"C 2p": {"electrons_per_atom": 2.5, "centre_eV": -5.35, "lower_mark_eV": -9.7, "upper_mark_eV": -1.2}, "H 1s": {"electrons_per_atom": 0.7, "centre_eV": -6.11, "lower_mark_eV": -10.2, "upper_mark_eV": -3.7}, "N 2p": {"electrons_per_atom": 3.6, "centre_eV": -3.56, "lower_mark_eV": -9.5, "upper_mark_eV": -1.0}, "Cl 3p": {"electrons_per_atom": 5.0, "centre_eV": -2.99, "lower_mark_eV": -6.6, "upper_mark_eV": -1.4}}, "shares_within_0.3_eV_of_the_valence_band_top_percent": {"C 2p": 57, "Cl 3p": 32, "N 2p": 10, "the rest": 1}, "shares_within_0.3_eV_of_the_conduction_band_bottom_percent": {"C 2p": 63, "Cl 3p": 17, "N 2p": 16, "the rest": 5}, "shares_of_the_highest_filled_state_percent": {"C 2p": 61, "Cl 3p": 31, "N 2p": 7, "the rest": 1}, "shares_of_the_lowest_empty_state_percent": {"C 2p": 64, "N 2p": 17, "Cl 3p": 14, "the rest": 5}}, "structure": {"cell": {"a": 7.804, "b": 6.886, "c": 9.377, "beta": 98.2}, "sites": [["C", "2e", 0.0323, 0.25, 0.006], ["C", "2e", 0.0757, 0.25, 0.155], ["C", "2e", 0.6631, 0.25, 0.295], ["C", "2e", 0.7235, 0.25, 0.0246], ["C", "2e", 0.7683, 0.25, 0.1721], ["C", "2e", 0.8583, 0.25, 0.9412], ["C", "2e", 0.9358, 0.25, 0.3901], ["C", "2e", 0.9405, 0.25, 0.2353], ["H", "2e", 0.2097, 0.25, 0.2046], ["H", "2e", 0.5901, 0.25, 0.9731], ["N", "2e", 0.784, 0.25, 0.4277], ["Cl", "2e", 0.121, 0.25, 0.51], ["Cl", "2e", 0.1963, 0.25, 0.9013], ["Cl", "2e", 0.8109, 0.25, 0.7565], ["Cl", "4f", 0.4724, 0.539, 0.7088]], "relaxed_in": "r²SCAN+rVV10", "starting_structure": "a measured one from the Crystallography Open Database"}, "ground_state": {"method": "r²SCAN+rVV10", "program": "our DFT code", "energy_above_hull_meV_per_atom": 194, "magnetic_order": "none"}, "notes_on_the_results": {"notes": ["What a shell has below the lowest energy that is counted, as in the 2s bands of N, O and F, is left out, so its count can be short. That limit may run through a band here, so the marks and centres of H 1s may depend on it.", "The remaining notes are on the crystal's structure and ground state.", "Its volume ends 6% smaller than in the measured structure from which it began. The calculation leaves out thermal and zero-point expansion."]}, "run_times": {"this_property": ["Our DFT code, r²SCAN+rVV10 single point with density of states (32 atoms, 48 k-points, 336-point k-mesh for the density of states): 46 s on 16 vCPUs (AMD EPYC)."]}}